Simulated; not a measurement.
{"formula": "Ti", "space_group": "P6_3/mmc", "property": "dilute substitutional solute", "of": {"solute": "Ga"}, "method": {"name": "r²SCAN supercell, relaxed in a fixed cell and corrected for its strain", "program": "dft", "known_error": "In pure non-magnetic metals, plain r²SCAN missed 22 measured heats of solution by 0.13 eV on average and up to 0.5, 32 changes of volume by 0.6 Å³ and up to 3.8, with transition metals' the worst, and 18 bindings with a vacancy by 0.07 eV and up to 0.2, and all three heats at saturation were 0.3 to 0.7 eV too high."}, "notes": ["Those differ slightly, which adds to the error of any difference between the runs, and can by itself fail a check.", "One atom of Ga took the place of one of Ti in a supercell of 48 atoms that repeats every 9.3 Å, and the atoms were relaxed in the fixed cell.", "No site between the atoms was calculated. Each relaxation kept its starting symmetry, so a lower form with less would have been missed. Zero-point motion and the entropy of vibrations are left out.", "The remaining notes are on the crystal's structure and ground state.", "A real form can lie above another if it is made at high pressure or temperature. DFT can also misrank two forms, as r²SCAN puts rutile above anatase, and hcp Co above bcc."], "caution": "Some of these results are doubtful; see the notes after them.", "values": {"replaces": "Ti", "heat_of_solution_from_its_element_eV": -1.14, "heat_of_solution_at_saturation_eV": 0.24, "change_of_volume_Å3_per_solute_atom": -4.0, "strongest_binding_with_a_neighbouring_vacancy_eV": 0.12}, "structure": {"cell": {"a": 2.936, "c": 4.638}, "sites": [["Ti", "2c", "1/3", "2/3", 0.25]], "relaxed_in": "r²SCAN", "starting_structure": "a measured one from the Crystallography Open Database"}, "ground_state": {"method": "r²SCAN", "program": "dft", "energy_above_hull_meV_per_atom": 22, "magnetic_order": "none"}, "notes_on_the_results": {"notes": ["Its heat of solution is −1.14 eV, counted from α-Ga (space group Cmce), so dissolving it gives off heat. At saturation the heat is 0.24 eV, with a chemical potential, counted from the element at 0 K, of −1.38 eV for Ga, in equilibrium with solid Ti₃Ga from the Materials Project. The higher that is, the less dissolves.", "Relaxing moves the nearest atoms: 12 Ti by 0.04 Å inwards on average. By the cell's stress and the host's bulk modulus, each atom of Ga would shrink the crystal by 4.0 Å³, or 23% of a mean atom's volume. No moment was put on the solute.", "Its binding energy with a vacancy of Ti at 2.87 Å is 0.12 eV, so they attract. There the Ga moves 0.03 Å away from the empty site. With other neighbours it is 0.04 eV for Ti at 2.94 Å. Each is counted from the solute and the vacancy in cells of their own, with every cell corrected for its strain.", "With the vacancy, the cell has a net moment of 1.1 μB, which the real crystal may lack, and the binding energy is that of this magnetic state.", "The remaining notes are on the crystal's structure and ground state.", "The crystal lies 22 meV per atom above another structure of this formula, one from the Materials Project in space group P6/mmm."]}, "run_times": {"this_property": ["Choice of a supercell: 3 s on 16 vCPUs (AMD EPYC).", "r²SCAN single point, 3 runs (2 atoms, 6,048 k-points): 6 to 9 s each on 4 vCPUs (AMD EPYC), summing to 24 s.", "r²SCAN single point, 4 runs: from 69 s (48 atoms, 3×3×3 k-mesh, spin-polarised) to 7.5 min (47 atoms, 252 k-points, spin-polarised) on 16 vCPUs, summing to 14 min.", "r²SCAN single point, 2 runs (47 atoms, 252 k-points, spin-polarised): 8.0 to 8.9 min each on 32 vCPUs (AMD EPYC).", "r²SCAN relaxation in a fixed cell, 11 runs (3×3×3 k-mesh): from 42 s (48 atoms, 5 steps) to 6.1 min (47 atoms, spin-polarised, 5 steps) on 16 vCPUs (AMD EPYC), summing to 21 min.", "r²SCAN single point, 2 runs (47 atoms, 3×3×3 k-mesh, spin-polarised): 9.0 to 9.4 min each on 16 vCPUs (AMD EPYC).", "Together these used 23 vCPU-hours.", "Its runs, timed or not, include those on the perfect crystal, but not any shared ones behind its elements' energies and its competing phases."]}}